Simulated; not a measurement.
{"formula": "Cu3AuZn2", "space_group": "C2/c", "property": "Mössbauer parameters", "of": {"nucleus": "197Au"}, "method": {"name": "r²SCAN", "program": "dft", "known_error": "Those of linear gold(I) were 11 to 38% too small, and those of square-planar gold(III) up to 1.9 mm/s off, most of all where the measured one is near zero."}, "notes": ["Spin–orbit coupling is left out, which can move the gradients at and beside Au. In our tests it moved some heavy elements' by next to nothing, and Bi's in Bi₂Se₃ by over half.", "The line was fitted to shifts from −1.47 to +2.45 mm/s, so one outside that range may be further off."], "structure": {"cell": {"a": 6.765, "b": 7.372, "c": 6.571, "beta": 100.66}, "sites": [["Cu", "4e", 0, 0.0795, 0.25], ["Cu", "8f", 0.2288, 0.0884, 0.9992], ["Au", "4e", 0, 0.4227, 0.25], ["Zn", "8f", 0.1255, 0.2409, 0.627]], "relaxed_in": "r²SCAN", "starting_structure": "a calculated one from the Alexandria database"}, "values": {"sites": {"Au": {"isomer_shift_mm_per_s": null, "quadrupole_splitting_mm_per_s": 1.0, "Vzz_1e21_V_per_m2": 9.4, "asymmetry": 0.05, "Vzz_axis": "at 90° to its shortest bond (to Cu)"}}}, "ground_state": {"method": "r²SCAN", "program": "dft", "energy_above_hull_meV_per_atom": 87, "magnetic_order": "none"}, "notes_on_the_results": {"notes": ["The parameters are for atoms at rest. Velocities are for the γ ray of 77.3 keV. The splitting has the sign of eQVzz, for the ground level's tabulated quadrupole moment Q of +547 mb (Stone, IAEA, INDC(NDS)-0833, 2021).", "At Au the isomer shift comes out as +2.72 mm/s.", "At Au, a coarser mesh of k-points changes the quadrupole splitting by 0.07 mm/s.", "By Löwdin's projections in the DFT code, Au's d orbitals hold 9.77 electrons, and dxy + dx²−y² − (dxz + dyz)/2 − dz² is −0.02, with z along the axis of Vzz. These counts move charge from anions to cations, so they compare only between sites with like neighbours, and to about 0.03 electron. A positive imbalance makes Vzz more positive, but uneven p orbitals, which aren't counted, often outweigh it.", "The isomer shift is against a source in Pt, from the density at the nucleus by a straight line that is fitted to the measured shifts of 12 sites. It misses those by nearly a fifth of their range, so the shift isn't given as a value."]}, "run_times": {"this_property": ["r²SCAN single point with electric field gradients (12 atoms, 1,200 k-points): 50 s on 16 vCPUs (Intel Xeon).", "r²SCAN single point with electric field gradients on a coarser k-mesh as a check (12 atoms, 600 k-points): 50 s on 4 vCPUs (Intel Xeon).", "r²SCAN single point (12 atoms, 600 k-points): 45 s on 16 vCPUs (Intel Xeon).", "Together these used 29 vCPU-minutes."]}}